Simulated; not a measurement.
{"formula": "VPdPt2", "space_group": "I4/mmm", "property": "optical response and colour of a metal", "method": {"name": "r²SCAN", "program": "dft", "known_error": "In our tests on 21 metals, its reflectance near 633 nm missed the measured one by 4 percentage points in the median, but by 19 to 28 in copper, TiN and AuAl₂, and in an earlier test by 38 in VN."}, "notes": ["The spectrum is that of independent particles, without local fields or spin–orbit coupling. The free electrons' damping isn't calculated, but taken as 0.1 eV. The transitions between bands are smeared by 0.1 eV, and their lifetimes, which would smooth peaks and dips, are left out.", "A reflectance is a flat surface's at normal incidence, and the colour is that of its mirror reflection in daylight. They and ε are means over polarisations. The film is free-standing and has that mean ε, and the sunlight is AM1.5G. The sphere is far smaller than the wavelength, and a value for a range is a mean over photon energy. The dip is the lowest clear local minimum from 390 to 750 nm, and its place is only rough.", "These are the figures of the magnetic order that is given, and can change much with that order. The plasma energy and colour can be far off if the moments are false.", "The lowest plasmon is taken as the first energy at which ε₁ rises through zero with an ε₂ under 2, or under 5 if that zero is sharp. The strongest peak of energy loss can lie far higher. Over 8 eV ε₁ often grazes zero, so the plasmon can be many eV wide, and another zero could have counted. Its energy hasn't been tested against measurement.", "The remaining notes are on the crystal's structure and ground state.", "r²SCAN can give a metal moments that are too large, or that the real one lacks, and can choose the wrong order."], "structure": {"cell": {"a": 3.865, "c": 7.817}, "sites": [["V", "2a", 0, 0, 0], ["Pd", "2b", 0, 0, 0.5], ["Pt", "4d", 0, 0.5, 0.25]], "relaxed_in": "r²SCAN", "starting_structure": "a calculated one from the Open Quantum Materials Database"}, "values": {"unscreened_plasma_energy_of_free_electrons_eV": 4.64, "least_unscreened_plasma_energy_over_polarisations_eV": 3.45, "polarisation_of_plasmon_and_onset": "across c", "lowest_plasmon_eV": 22.22, "interband_onset_eV": null, "reflectance_percent": {"450 nm": 67, "550 nm": 63, "633 nm": 63, "650 nm": 63}, "permittivity_at_633_nm": {"ε1": -1.4, "ε2": 33}, "dip_in_reflectance": {"wavelength_nm": 560, "reflectance_percent": 62}, "interband_ε2": {"0.5 eV": 57, "0.75 eV": 62, "1 eV": 54, "1.25 eV": 60, "1.5 eV": 48, "2 eV": 33, "3 eV": 21, "5 eV": 5.6}, "plasmonic_quality_−ε1/ε2_at_633_nm": 0.04, "colour_CIELAB": {"L*": 84, "a*": 0, "b*": -3, "C*": 3}, "sunlight_absorbed_by_an_opaque_piece_percent": 33, "daylight_through_a_10_nm_film_percent": 11, "width_of_hyperbolic_range_eV": 0.0, "absorption_of_a_small_sphere_in_water_um2_per_um3": {"400 to 700 nm": 8.6, "700 to 1350 nm": 2.9}, "mean_interband_ε2_from_800_to_2500_nm": 57}, "ground_state": {"method": "r²SCAN", "program": "dft", "energy_above_hull_meV_per_atom": 0, "magnetic_order": "antiferromagnetic"}, "notes_on_the_results": {"notes": ["The free electrons' plasma energy is 4.64 eV (5.1 across c and 3.5 along c). The plasmon is given for light polarised across c, where the crystal conducts best. That polarisation's ε₁ first rises through zero at 0.96 eV, but with an ε₂ of 47 that is too damped to count as a plasmon. The lowest zero that is sharp, or has little loss, is the plasmon at 22.22 eV.", "For light polarised across c, the ε₂ of the transitions between bands is already over 1 at 0.3 eV, the lowest energy that is looked at, so no onset is given. A clear window, in which it stays under 1 just above the plasmon, is looked for only where the plasmon lies under 5 eV.", "At 633 nm, by axis, ε is 1.0 + 35i across c and −6.2 + 31i along c. Depending on the polarisation, it reflects 62% across c and 64% along c, a contrast of 2 points.", "The absorption of a small sphere of it in water has no strong, clear peak between 0.5 and 5 eV, but rises to 84 μm² per μm³ by 5 eV. The sphere's plasmon needs ε₁ near −3.5 and a small ε₂.", "From 0.40 eV to 0.97 eV, ε₁ is negative for one polarisation and positive for another, and that is the widest of several such stretches. But to count as hyperbolic it has to be larger in size than ε₂ in both, and no such range is 0.05 eV wide. Within that stretch it comes nearest at 0.57 eV, where ε is −36 + 72i across c and 44 + 70i along c."]}, "run_times": {"this_property": ["r²SCAN single point with independent-particle optics (8 atoms, 810 k-points, 405-point k-mesh for the optics, 146 bands, k·p interpolation between the k-points, spin-polarised): 76 s on 16 vCPUs (AMD EPYC)."]}}